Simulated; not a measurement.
{"material": "amorphous Si₀.₉Al₀.₁O₀.₄₃N₁.₀₁ on 4H-SiC", "family": "amorphous insulators on GaN and silicon carbide", "design": {"channel": "4H-SiC", "host": "Si", "guest": "Al", "share": 0.1, "nitrogen": 0.7}, "what": "one periodic stack of amorphous Si₀.₉Al₀.₁O₀.₄₃N₁.₀₁ and 4H-SiC(0001), with two interfaces", "formula": "Al5C120H24N57O24Si165", "method": "Quenched from the melt with the learned potential PET-MAD, and partly relaxed in r²SCAN with the channel's inner planes held. The barriers use this stack's line-up, HSE06 edges for the channel, and dielectric-dependent PBE0 edges for the vibrating glass. The channel is two mirrored halves, whose backs are capped with hydrogen and face each other across a gap.", "check_against_measurements": {"summary": "Barriers for holes were compared with 18 photoemission values from three groups, mostly of simple oxides on GaN. A change of insulator within one group's values was 0.63 eV off, against 1.03 eV for predicting no change, but among the metal oxides alone it was hardly better than predicting no change. Barriers for electrons failed the same check (1.6 eV off, no better than no change), and oxynitrides, the interface's own dipole and the other properties are unchecked.", "properties": {"barrier for holes": {"bar": "missed, with an error in a change of 0.63 eV, where 0.5 was allowed and predicting no change gives 1.03", "least_change_taken_as_resolved": "0.65 eV"}}, "failed": {"barrier for electrons": "an error in a change of 1.63 eV, against a bar of 0.50 and 1.60 for predicting no change"}}, "known_limit": "Against 12 measured cases on GaN and SiC, ten of this method's conduction edges were within about 0.8 eV, as often high as low. MgO's was about 3 eV too low, and that of an oxide of Al and Ti 1.5 eV too high. So a change in the barrier for electrons between insulators was no better than predicting none.", "caveats": ["By our own rule, a cell is partly crystallised if its cations' strongest Bragg peak is over half a perfect crystal's. Glassy ones have 0.15 to 0.4 of it, and some lie between.", "The hybrid's gaps of these glasses can miss those of real films by about 2 eV either way. Silica's is 9.9 eV against a measured 8.9 (Afanas'ev and Stesmans, 2000), and MgO's barriers on GaN are 2.3 eV for holes and 0.1 for electrons, against a measured 1.2 and 2.8 (Supardan and colleagues, 2019)."], "quench_ps": 13.8, "partly_crystallised": false, "strongest_bragg_peak_of_the_cations": 0.235, "barriers_ev": {"electrons": 1.782, "holes": 0.61}, "r2scan_gap_at_one_k_point_ev": 1.437, "largest_force_left_ev_angstrom": 0.086, "structure_from_learned_potential": {"lattice_angstrom": [[9.228, 5.328, 0.0], [-9.228, 5.328, 0.0], [0.0, 0.0, 44.837]], "sites_fractional": [["Si", 0.9964, 0.4976, 0.6103], ["Si", 0.1574, 0.828, 0.6116], ["Si", 0.9988, 0.0018, 0.6116], ["Si", 0.1633, 0.3332, 0.6084], ["Si", 0.326, 0.6686, 0.6108], ["Si", 0.3286, 0.1669, 0.61], ["Si", 0.4956, 0.503, 0.6116], ["Si", 0.6573, 0.8311, 0.6145], ["Si", 0.4937, 0.9997, 0.6101], ["Si", 0.6577, 0.329, 0.6117], ["Si", 0.8251, 0.6721, 0.6131], ["Si", 0.8314, 0.1669, 0.6109], ["C", 0.1618, 0.6654, 0.5964], ["C", 0.3266, 0.9984, 0.597], ["C", 0.1636, 0.1677, 0.5961], ["C", 0.329, 0.5023, 0.5972], ["C", 0.4948, 0.833, 0.5978], ["C", 0.4958, 0.3354, 0.5971], ["C", 0.6598, 0.6678, 0.5975], ["C", 0.8272, 0.997, 0.5991], ["C", 0.6641, 0.1662, 0.5971], ["C", 0.8274, 0.5003, 0.5996], ["C", 0.9948, 0.8334, 0.5972], ["C", 0.996, 0.3318, 0.5958], ["Si", 0.1662, 0.6667, 0.5547], ["Si", 0.3318, 0.9995, 0.555], ["Si", 0.1662, 0.1664, 0.5544], ["Si", 0.3331, 0.5009, 0.5548], ["Si", 0.4994, 0.833, 0.5552], ["Si", 0.4997, 0.3342, 0.5551], ["Si", 0.6658, 0.6674, 0.5555], ["Si", 0.8316, 0.9985, 0.5559], ["Si", 0.6665, 0.1667, 0.555], ["Si", 0.832, 0.5004, 0.556], ["Si", 0.9989, 0.8332, 0.5554], ["Si", 0.9993, 0.333, 0.5543], ["C", 0.1667, 0.5, 0.5411], ["C", 0.3333, 0.8333, 0.5411], ["C", 0.1667, 1.0, 0.5411], ["C", 0.3333, 0.3333, 0.5411], ["C", 0.5, 0.6667, 0.5411], ["C", 0.5, 0.1667, 0.5411], ["C", 0.6667, 0.5, 0.5411], ["C", 0.8333, 0.8333, 0.5411], ["C", 0.6667, 1.0, 0.5411], ["C", 0.8333, 0.3333, 0.5411], ["C", 0.0, 0.6667, 0.5411], ["C", 0.0, 0.1667, 0.5411], ["Si", 0.1667, 0.5, 0.4989], ["Si", 0.3333, 0.8333, 0.4989], ["Si", 0.1667, 1.0, 0.4989], ["Si", 0.3333, 0.3333, 0.4989], ["Si", 0.5, 0.6667, 0.4989], ["Si", 0.5, 0.1667, 0.4989], ["Si", 0.6667, 0.5, 0.4989], ["Si", 0.8333, 0.8333, 0.4989], ["Si", 0.6667, 1.0, 0.4989], ["Si", 0.8333, 0.3333, 0.4989], ["Si", 0.0, 0.6667, 0.4989], ["Si", 0.0, 0.1667, 0.4989], ["C", 0.1667, 0.6667, 0.4848], ["C", 0.3333, 0.0, 0.4848], ["C", 0.1667, 0.1667, 0.4848], ["C", 0.3333, 0.5, 0.4848], ["C", 0.5, 0.8333, 0.4848], ["C", 0.5, 0.3333, 0.4848], ["C", 0.6667, 0.6667, 0.4848], ["C", 0.8333, 0.0, 0.4848], ["C", 0.6667, 0.1667, 0.4848], ["C", 0.8333, 0.5, 0.4848], ["C", 0.0, 0.8333, 0.4848], ["C", 0.0, 0.3333, 0.4848], ["Si", 0.1667, 0.6667, 0.4427], ["Si", 0.3333, 0.0, 0.4427], ["Si", 0.1667, 0.1667, 0.4427], ["Si", 0.3333, 0.5, 0.4427], ["Si", 0.5, 0.8333, 0.4427], ["Si", 0.5, 0.3333, 0.4427], ["Si", 0.6667, 0.6667, 0.4427], ["Si", 0.8333, 0.0, 0.4427], ["Si", 0.6667, 0.1667, 0.4427], ["Si", 0.8333, 0.5, 0.4427], ["Si", 0.0, 0.8333, 0.4427], ["Si", 0.0, 0.3333, 0.4427], ["C", 1.0, 0.5, 0.4288], ["C", 0.1667, 0.8333, 0.4288], ["C", 0.0, 0.0, 0.4288], ["C", 0.1667, 0.3333, 0.4288], ["C", 0.3333, 0.6667, 0.4288], ["C", 0.3333, 0.1667, 0.4288], ["C", 0.5, 0.5, 0.4288], ["C", 0.6667, 0.8333, 0.4288], ["C", 0.5, 1.0, 0.4288], ["C", 0.6667, 0.3333, 0.4288], ["C", 0.8333, 0.6667, 0.4288], ["C", 0.8333, 0.1667, 0.4288], ["Si", 1.0, 0.5, 0.3866], ["Si", 0.1667, 0.8333, 0.3866], ["Si", 0.0, 0.0, 0.3866], ["Si", 0.1667, 0.3333, 0.3866], ["Si", 0.3333, 0.6667, 0.3866], ["Si", 0.3333, 0.1667, 0.3866], ["Si", 0.5, 0.5, 0.3866], ["Si", 0.6667, 0.8333, 0.3866], ["Si", 0.5, 1.0, 0.3866], ["Si", 0.6667, 0.3333, 0.3866], ["Si", 0.8333, 0.6667, 0.3866], ["Si", 0.8333, 0.1667, 0.3866], ["C", 0.1667, 0.6667, 0.3725], ["C", 0.3333, 0.0, 0.3725], ["C", 0.1667, 0.1667, 0.3725], ["C", 0.3333, 0.5, 0.3725], ["C", 0.5, 0.8333, 0.3725], ["C", 0.5, 0.3333, 0.3725], ["C", 0.6667, 0.6667, 0.3725], ["C", 0.8333, 0.0, 0.3725], ["C", 0.6667, 0.1667, 0.3725], ["C", 0.8333, 0.5, 0.3725], ["C", 0.0, 0.8333, 0.3725], ["C", 0.0, 0.3333, 0.3725], ["H", 0.1667, 0.6667, 0.3486], ["H", 0.3333, 0.0, 0.3486], ["H", 0.1667, 0.1667, 0.3486], ["H", 0.3333, 0.5, 0.3486], ["H", 0.5, 0.8333, 0.3486], ["H", 0.5, 0.3333, 0.3486], ["H", 0.6667, 0.6667, 0.3486], ["H", 0.8333, 0.0, 0.3486], ["H", 0.6667, 0.1667, 0.3486], ["H", 0.8333, 0.5, 0.3486], ["H", 0.0, 0.8333, 0.3486], ["H", 0.0, 0.3333, 0.3486], ["Si", 0.998, 0.4901, 0.9972], ["Si", 0.1714, 0.8448, 0.9991], ["Si", 0.9934, 0.9952, 0.0012], ["Si", 0.1719, 0.341, 0.9997], ["Si", 0.3373, 0.6709, 0.9981], ["Si", 0.3415, 0.1762, 0.0022], ["Si", 0.5022, 0.5048, 0.0024], ["Si", 0.6614, 0.8381, 0.9994], ["Si", 0.4954, 0.0033, 0.0002], ["Si", 0.67, 0.3406, 0.002], ["Si", 0.842, 0.6639, 0.9966], ["Si", 0.8307, 0.1623, 0.0014], ["C", 0.1663, 0.6684, 0.0102], ["C", 0.334, 0.0049, 0.0154], ["C", 0.1653, 0.1668, 0.0123], ["C", 0.3359, 0.5062, 0.015], ["C", 0.4982, 0.837, 0.0142], ["C", 0.5047, 0.3405, 0.0167], ["C", 0.6743, 0.6735, 0.0115], ["C", 0.8303, 0.9972, 0.0149], ["C", 0.6658, 0.1692, 0.0133], ["C", 0.8394, 0.5021, 0.0137], ["C", 0.0004, 0.8328, 0.0134], ["C", 0.0002, 0.3302, 0.0141], ["Si", 0.1665, 0.6667, 0.0547], ["Si", 0.3334, 0.0003, 0.0568], ["Si", 0.166, 0.1666, 0.0558], ["Si", 0.3335, 0.5015, 0.0565], ["Si", 0.4993, 0.8335, 0.0562], ["Si", 0.5008, 0.3345, 0.0575], ["Si", 0.669, 0.6685, 0.0553], ["Si", 0.8327, 0.999, 0.0568], ["Si", 0.6662, 0.1671, 0.0561], ["Si", 0.835, 0.5011, 0.0559], ["Si", 0.9996, 0.8326, 0.056], ["Si", 0.0003, 0.3333, 0.0561], ["C", 0.1667, 0.5, 0.0701], ["C", 0.3333, 0.8333, 0.0701], ["C", 0.1667, 1.0, 0.0701], ["C", 0.3333, 0.3333, 0.0701], ["C", 0.5, 0.6667, 0.0701], ["C", 0.5, 0.1667, 0.0701], ["C", 0.6667, 0.5, 0.0701], ["C", 0.8333, 0.8333, 0.0701], ["C", 0.6667, 1.0, 0.0701], ["C", 0.8333, 0.3333, 0.0701], ["C", 0.0, 0.6667, 0.0701], ["C", 0.0, 0.1667, 0.0701], ["Si", 0.1667, 0.5, 0.1123], ["Si", 0.3333, 0.8333, 0.1123], ["Si", 0.1667, 1.0, 0.1123], ["Si", 0.3333, 0.3333, 0.1123], ["Si", 0.5, 0.6667, 0.1123], ["Si", 0.5, 0.1667, 0.1123], ["Si", 0.6667, 0.5, 0.1123], ["Si", 0.8333, 0.8333, 0.1123], ["Si", 0.6667, 1.0, 0.1123], ["Si", 0.8333, 0.3333, 0.1123], ["Si", 0.0, 0.6667, 0.1123], ["Si", 0.0, 0.1667, 0.1123], ["C", 0.1667, 0.6667, 0.1264], ["C", 0.3333, 0.0, 0.1264], ["C", 0.1667, 0.1667, 0.1264], ["C", 0.3333, 0.5, 0.1264], ["C", 0.5, 0.8333, 0.1264], ["C", 0.5, 0.3333, 0.1264], ["C", 0.6667, 0.6667, 0.1264], ["C", 0.8333, 0.0, 0.1264], ["C", 0.6667, 0.1667, 0.1264], ["C", 0.8333, 0.5, 0.1264], ["C", 0.0, 0.8333, 0.1264], ["C", 0.0, 0.3333, 0.1264], ["Si", 0.1667, 0.6667, 0.1685], ["Si", 0.3333, 0.0, 0.1685], ["Si", 0.1667, 0.1667, 0.1685], ["Si", 0.3333, 0.5, 0.1685], ["Si", 0.5, 0.8333, 0.1685], ["Si", 0.5, 0.3333, 0.1685], ["Si", 0.6667, 0.6667, 0.1685], ["Si", 0.8333, 0.0, 0.1685], ["Si", 0.6667, 0.1667, 0.1685], ["Si", 0.8333, 0.5, 0.1685], ["Si", 0.0, 0.8333, 0.1685], ["Si", 0.0, 0.3333, 0.1685], ["C", 1.0, 0.5, 0.1824], ["C", 0.1667, 0.8333, 0.1824], ["C", 0.0, 0.0, 0.1824], ["C", 0.1667, 0.3333, 0.1824], ["C", 0.3333, 0.6667, 0.1824], ["C", 0.3333, 0.1667, 0.1824], ["C", 0.5, 0.5, 0.1824], ["C", 0.6667, 0.8333, 0.1824], ["C", 0.5, 1.0, 0.1824], ["C", 0.6667, 0.3333, 0.1824], ["C", 0.8333, 0.6667, 0.1824], ["C", 0.8333, 0.1667, 0.1824], ["Si", 1.0, 0.5, 0.2246], ["Si", 0.1667, 0.8333, 0.2246], ["Si", 0.0, 0.0, 0.2246], ["Si", 0.1667, 0.3333, 0.2246], ["Si", 0.3333, 0.6667, 0.2246], ["Si", 0.3333, 0.1667, 0.2246], ["Si", 0.5, 0.5, 0.2246], ["Si", 0.6667, 0.8333, 0.2246], ["Si", 0.5, 1.0, 0.2246], ["Si", 0.6667, 0.3333, 0.2246], ["Si", 0.8333, 0.6667, 0.2246], ["Si", 0.8333, 0.1667, 0.2246], ["C", 0.1667, 0.6667, 0.2387], ["C", 0.3333, 0.0, 0.2387], ["C", 0.1667, 0.1667, 0.2387], ["C", 0.3333, 0.5, 0.2387], ["C", 0.5, 0.8333, 0.2387], ["C", 0.5, 0.3333, 0.2387], ["C", 0.6667, 0.6667, 0.2387], ["C", 0.8333, 0.0, 0.2387], ["C", 0.6667, 0.1667, 0.2387], ["C", 0.8333, 0.5, 0.2387], ["C", 0.0, 0.8333, 0.2387], ["C", 0.0, 0.3333, 0.2387], ["H", 0.1667, 0.6667, 0.2626], ["H", 0.3333, 0.0, 0.2626], ["H", 0.1667, 0.1667, 0.2626], ["H", 0.3333, 0.5, 0.2626], ["H", 0.5, 0.8333, 0.2626], ["H", 0.5, 0.3333, 0.2626], ["H", 0.6667, 0.6667, 0.2626], ["H", 0.8333, 0.0, 0.2626], ["H", 0.6667, 0.1667, 0.2626], ["H", 0.8333, 0.5, 0.2626], ["H", 0.0, 0.8333, 0.2626], ["H", 0.0, 0.3333, 0.2626], ["N", 0.3165, 0.6683, 0.6534], ["O", 0.7824, 0.6681, 0.895], ["Si", 0.9571, 0.7267, 0.8917], ["Si", 0.4583, 0.2981, 0.7821], ["Si", 0.8897, 0.5034, 0.9362], ["N", 0.0736, 0.6276, 0.7024], ["N", 0.2834, 0.9109, 0.7386], ["N", 0.6989, 0.1307, 0.8058], ["Si", 0.4659, 0.9736, 0.8782], ["N", 0.5381, 0.3733, 0.746], ["N", 0.1621, 0.1528, 0.8698], ["N", 0.6996, 0.6478, 0.7692], ["Si", 0.3847, 0.5816, 0.8832], ["O", 0.8041, 0.3633, 0.9119], ["Si", 0.5998, 0.9512, 0.8172], ["O", 0.9448, 0.9492, 0.9626], ["N", 0.3291, 0.1675, 0.649], ["Si", 0.9391, 0.4424, 0.7183], ["Si", 0.3293, 0.541, 0.7666], ["N", 0.5824, 0.1611, 0.881], ["O", 0.5326, 0.9235, 0.8509], ["N", 0.1896, 0.3757, 0.9624], ["O", 0.5581, 0.3693, 0.9167], ["N", 0.0697, 0.895, 0.7034], ["O", 0.5574, 0.7065, 0.877], ["Si", 0.6319, 0.4382, 0.8395], ["N", 0.9899, 0.7295, 0.8527], ["Si", 0.4895, 0.8531, 0.6656], ["N", 0.9719, 0.4401, 0.9596], ["N", 0.2269, 0.6247, 0.7706], ["N", 0.9755, 0.1316, 0.7954], ["Si", 0.0375, 0.5018, 0.7816], ["O", 0.6702, 0.371, 0.9655], ["N", 0.9718, 0.161, 0.9243], ["N", 0.6244, 0.8171, 0.6538], ["O", 0.4401, 0.5908, 0.7972], ["N", 0.4839, 0.9974, 0.6485], ["O", 0.4552, 0.5925, 0.7423], ["Si", 0.5197, 0.3597, 0.9516], ["Si", 0.4774, 0.1534, 0.6624], ["N", 0.4263, 0.1267, 0.7819], ["Si", 0.7223, 0.7835, 0.8882], ["N", 0.4789, 0.1533, 0.6995], ["N", 0.2034, 0.8689, 0.799], ["Al", 0.029, 0.2238, 0.8857], ["N", 0.2827, 0.9422, 0.8656], ["Si", 0.8702, 0.9553, 0.7986], ["N", 0.6926, 0.8616, 0.8077], ["Si", 0.2595, 0.9943, 0.7712], ["O", 0.2949, 0.4807, 0.6982], ["Si", 0.151, 0.2162, 0.7794], ["Si", 0.4864, 0.8518, 0.9451], ["O", 0.8368, 0.8752, 0.8609], ["Si", 0.5954, 0.5664, 0.7374], ["N", 0.7706, 0.4217, 0.8544], ["Si", 0.1612, 0.3442, 0.7161], ["O", 0.4773, 0.3332, 0.8609], ["N", 0.1554, 0.0721, 0.7585], ["Si", 0.6187, 0.6714, 0.7997], ["Si", 0.1195, 0.5639, 0.8945], ["O", 0.6219, 0.2928, 0.6474], ["O", 0.4867, 0.8995, 0.91], ["Si", 0.1939, 0.0272, 0.8872], ["N", 0.6882, 0.6179, 0.8315], ["Si", 0.8574, 0.7699, 0.8374], ["Si", 0.0139, 0.8437, 0.9456], ["Si", 0.7701, 0.2827, 0.878], ["N", 0.1282, 0.792, 0.6492], ["Al", 0.9924, 0.841, 0.6655], ["N", 0.4649, 0.9859, 0.9616], ["N", 0.0175, 0.486, 0.6484], ["Si", 0.1288, 0.0478, 0.7216], ["Si", 0.5659, 0.0874, 0.7791], ["N", 0.3687, 0.6779, 0.9589], ["Si", 0.3556, 0.5103, 0.9468], ["N", 0.3024, 0.2807, 0.8015], ["O", 0.4662, 0.8776, 0.7007], ["N", 0.937, 0.4128, 0.7536], ["N", 0.8116, 0.7011, 0.6503], ["Si", 0.3001, 0.7761, 0.7925], ["Si", 0.8428, 0.0179, 0.9419], ["N", 0.1986, 0.3588, 0.7538], ["O", 0.7666, 0.3843, 0.7085], ["Si", 0.1925, 0.8262, 0.8365], ["O", 0.7622, 0.8957, 0.9153], ["N", 0.3824, 0.196, 0.9649], ["Si", 0.1877, 0.5252, 0.8348], ["N", 0.877, 0.2215, 0.8619], ["N", 0.1706, 0.3337, 0.6492], ["N", 0.0279, 0.0187, 0.6493], ["N", 0.0447, 0.8932, 0.908], ["N", 0.8871, 0.6637, 0.9573], ["N", 0.4765, 0.9023, 0.7885], ["Si", 0.1098, 0.779, 0.7235], ["Al", 0.2929, 0.2993, 0.8441], ["Si", 0.4528, 0.0028, 0.7202], ["N", 0.6581, 0.6297, 0.704], ["O", 0.5865, 0.3729, 0.8067], ["N", 0.9457, 0.5726, 0.8023], ["N", 0.1786, 0.8994, 0.9613], ["Al", 0.8945, 0.2303, 0.8193], ["N", 0.0141, 0.6254, 0.9098], ["Si", 0.9982, 0.3288, 0.663], ["O", 0.0546, 0.5254, 0.8586], ["Si", 0.4876, 0.241, 0.8929], ["Si", 0.1293, 0.6495, 0.6658], ["N", 0.2558, 0.7078, 0.8284], ["Si", 0.0421, 0.3342, 0.9397], ["Si", 0.3431, 0.0398, 0.9474], ["N", 0.1629, 0.1917, 0.7009], ["O", 0.2904, 0.6706, 0.8878], ["N", 0.0655, 0.4071, 0.8099], ["N", 0.492, 0.4922, 0.9646], ["Si", 0.6528, 0.6651, 0.669], ["O", 0.0008, 0.7249, 0.7505], ["N", 0.0926, 0.4078, 0.9058], ["Si", 0.1762, 0.1677, 0.6627], ["O", 0.8195, 0.1276, 0.9659], ["O", 0.8607, 0.1914, 0.6474], ["Al", 0.8835, 0.6797, 0.7795], ["N", 0.6011, 0.1219, 0.742], ["Si", 0.3304, 0.5062, 0.6634], ["Si", 0.6096, 0.2792, 0.7252], ["N", 0.2934, 0.4726, 0.8523], ["O", 0.6472, 0.8694, 0.9619], ["N", 0.3815, 0.4891, 0.912], ["N", 0.0074, 0.338, 0.7005], ["N", 0.3407, 0.0987, 0.9111], ["N", 0.4881, 0.5233, 0.6502], ["Si", 0.9308, 0.5462, 0.8389], ["N", 0.933, 0.844, 0.8044]]}, "structure_after_r2scan": {"lattice_angstrom": [[9.228, 5.328, 0.0], [-9.228, 5.328, 0.0], [0.0, 0.0, 44.837]], "sites_fractional": [["Si", 0.9975, 0.4956, 0.6105], ["Si", 0.1584, 0.8256, 0.6116], ["Si", 0.0003, 0.0, 0.6118], ["Si", 0.1649, 0.3312, 0.6084], ["Si", 0.3275, 0.6669, 0.6108], ["Si", 0.3305, 0.165, 0.6101], ["Si", 0.4977, 0.5013, 0.6116], ["Si", 0.6596, 0.83, 0.6145], ["Si", 0.4953, 0.998, 0.61], ["Si", 0.659, 0.3271, 0.6116], ["Si", 0.8265, 0.6706, 0.613], ["Si", 0.8332, 0.166, 0.6108], ["C", 0.1631, 0.6636, 0.5964], ["C", 0.3279, 0.9966, 0.597], ["C", 0.1651, 0.1661, 0.5961], ["C", 0.3304, 0.5007, 0.5973], ["C", 0.4962, 0.8313, 0.5977], ["C", 0.4973, 0.334, 0.5971], ["C", 0.6612, 0.6666, 0.5974], ["C", 0.8291, 0.9962, 0.5991], ["C", 0.6657, 0.1648, 0.5971], ["C", 0.8288, 0.4987, 0.5997], ["C", 0.9962, 0.832, 0.5971], ["C", 0.9977, 0.3306, 0.5958], ["Si", 0.1664, 0.6664, 0.5547], ["Si", 0.3318, 0.9991, 0.555], ["Si", 0.1664, 0.1661, 0.5545], ["Si", 0.3331, 0.5006, 0.5548], ["Si", 0.4995, 0.8327, 0.5552], ["Si", 0.4999, 0.334, 0.5551], ["Si", 0.666, 0.667, 0.5555], ["Si", 0.8319, 0.9982, 0.5559], ["Si", 0.6668, 0.1664, 0.5551], ["Si", 0.8322, 0.4999, 0.556], ["Si", 0.9992, 0.833, 0.5554], ["Si", 0.9995, 0.3327, 0.5543], ["C", 0.1667, 0.5, 0.5411], ["C", 0.3333, 0.8333, 0.5411], ["C", 0.1667, 1.0, 0.5411], ["C", 0.3333, 0.3333, 0.5411], ["C", 0.5, 0.6667, 0.5411], ["C", 0.5, 0.1667, 0.5411], ["C", 0.6667, 0.5, 0.5411], ["C", 0.8333, 0.8333, 0.5411], ["C", 0.6667, 1.0, 0.5411], ["C", 0.8333, 0.3333, 0.5411], ["C", 0.0, 0.6667, 0.5411], ["C", 0.0, 0.1667, 0.5411], ["Si", 0.1667, 0.5, 0.4989], ["Si", 0.3333, 0.8333, 0.4989], ["Si", 0.1667, 1.0, 0.4989], ["Si", 0.3333, 0.3333, 0.4989], ["Si", 0.5, 0.6667, 0.4989], ["Si", 0.5, 0.1667, 0.4989], ["Si", 0.6667, 0.5, 0.4989], ["Si", 0.8333, 0.8333, 0.4989], ["Si", 0.6667, 1.0, 0.4989], ["Si", 0.8333, 0.3333, 0.4989], ["Si", 0.0, 0.6667, 0.4989], ["Si", 0.0, 0.1667, 0.4989], ["C", 0.1667, 0.6667, 0.4848], ["C", 0.3333, 0.0, 0.4848], ["C", 0.1667, 0.1667, 0.4848], ["C", 0.3333, 0.5, 0.4848], ["C", 0.5, 0.8333, 0.4848], ["C", 0.5, 0.3333, 0.4848], ["C", 0.6667, 0.6667, 0.4848], ["C", 0.8333, 0.0, 0.4848], ["C", 0.6667, 0.1667, 0.4848], ["C", 0.8333, 0.5, 0.4848], ["C", 0.0, 0.8333, 0.4848], ["C", 0.0, 0.3333, 0.4848], ["Si", 0.1667, 0.6667, 0.4427], ["Si", 0.3333, 0.0, 0.4427], ["Si", 0.1667, 0.1667, 0.4427], ["Si", 0.3333, 0.5, 0.4427], ["Si", 0.5, 0.8333, 0.4427], ["Si", 0.5, 0.3333, 0.4427], ["Si", 0.6667, 0.6667, 0.4427], ["Si", 0.8333, 0.0, 0.4427], ["Si", 0.6667, 0.1667, 0.4427], ["Si", 0.8333, 0.5, 0.4427], ["Si", 0.0, 0.8333, 0.4427], ["Si", 0.0, 0.3333, 0.4427], ["C", 1.0, 0.5, 0.4288], ["C", 0.1667, 0.8333, 0.4288], ["C", 0.0, 0.0, 0.4288], ["C", 0.1667, 0.3333, 0.4288], ["C", 0.3333, 0.6667, 0.4288], ["C", 0.3333, 0.1667, 0.4288], ["C", 0.5, 0.5, 0.4288], ["C", 0.6667, 0.8333, 0.4288], ["C", 0.5, 1.0, 0.4288], ["C", 0.6667, 0.3333, 0.4288], ["C", 0.8333, 0.6667, 0.4288], ["C", 0.8333, 0.1667, 0.4288], ["Si", 1.0, 0.5, 0.3866], ["Si", 0.1667, 0.8333, 0.3866], ["Si", 0.0, 0.0, 0.3866], ["Si", 0.1667, 0.3333, 0.3866], ["Si", 0.3333, 0.6667, 0.3866], ["Si", 0.3333, 0.1667, 0.3866], ["Si", 0.5, 0.5, 0.3866], ["Si", 0.6667, 0.8333, 0.3866], ["Si", 0.5, 1.0, 0.3866], ["Si", 0.6667, 0.3333, 0.3866], ["Si", 0.8333, 0.6667, 0.3866], ["Si", 0.8333, 0.1667, 0.3866], ["C", 0.1667, 0.6667, 0.3725], ["C", 0.3333, 0.0, 0.3725], ["C", 0.1667, 0.1667, 0.3725], ["C", 0.3333, 0.5, 0.3725], ["C", 0.5, 0.8333, 0.3725], ["C", 0.5, 0.3333, 0.3725], ["C", 0.6667, 0.6667, 0.3725], ["C", 0.8333, 0.0, 0.3725], ["C", 0.6667, 0.1667, 0.3725], ["C", 0.8333, 0.5, 0.3725], ["C", 0.0, 0.8333, 0.3725], ["C", 0.0, 0.3333, 0.3725], ["H", 0.1667, 0.6667, 0.3486], ["H", 0.3333, 0.0, 0.3486], ["H", 0.1667, 0.1667, 0.3486], ["H", 0.3333, 0.5, 0.3486], ["H", 0.5, 0.8333, 0.3486], ["H", 0.5, 0.3333, 0.3486], ["H", 0.6667, 0.6667, 0.3486], ["H", 0.8333, 0.0, 0.3486], ["H", 0.6667, 0.1667, 0.3486], ["H", 0.8333, 0.5, 0.3486], ["H", 0.0, 0.8333, 0.3486], ["H", 0.0, 0.3333, 0.3486], ["Si", 0.9996, 0.4884, 0.9972], ["Si", 0.1731, 0.8433, 0.9991], ["Si", 0.9954, 0.9935, 0.0012], ["Si", 0.1732, 0.3391, 0.9998], ["Si", 0.3395, 0.6691, 0.9979], ["Si", 0.3431, 0.1742, 0.002], ["Si", 0.5032, 0.5023, 0.0023], ["Si", 0.6643, 0.8376, 0.9998], ["Si", 0.4971, 0.0013, 0.0001], ["Si", 0.6714, 0.3391, 0.0019], ["Si", 0.844, 0.662, 0.9963], ["Si", 0.8344, 0.1625, 0.0015], ["C", 0.1682, 0.6672, 0.01], ["C", 0.3359, 0.0036, 0.0155], ["C", 0.1668, 0.1653, 0.0123], ["C", 0.3372, 0.5046, 0.0151], ["C", 0.5001, 0.8356, 0.0142], ["C", 0.5059, 0.3386, 0.0168], ["C", 0.6752, 0.6721, 0.0114], ["C", 0.8325, 0.9963, 0.0152], ["C", 0.6678, 0.1678, 0.0131], ["C", 0.8408, 0.5006, 0.0138], ["C", 0.0017, 0.8312, 0.0136], ["C", 0.0023, 0.3297, 0.0144], ["Si", 0.1668, 0.6664, 0.0546], ["Si", 0.3336, 0.0002, 0.0567], ["Si", 0.1661, 0.1661, 0.0557], ["Si", 0.3336, 0.5012, 0.0563], ["Si", 0.4995, 0.8332, 0.0561], ["Si", 0.501, 0.3341, 0.0574], ["Si", 0.6693, 0.6683, 0.0552], ["Si", 0.833, 0.9988, 0.0568], ["Si", 0.6665, 0.1668, 0.056], ["Si", 0.8353, 0.5009, 0.0558], ["Si", 0.9998, 0.8321, 0.0559], ["Si", 0.0005, 0.3331, 0.0561], ["C", 0.1667, 0.5, 0.0701], ["C", 0.3333, 0.8333, 0.0701], ["C", 0.1667, 1.0, 0.0701], ["C", 0.3333, 0.3333, 0.0701], ["C", 0.5, 0.6667, 0.0701], ["C", 0.5, 0.1667, 0.0701], ["C", 0.6667, 0.5, 0.0701], ["C", 0.8333, 0.8333, 0.0701], ["C", 0.6667, 1.0, 0.0701], ["C", 0.8333, 0.3333, 0.0701], ["C", 0.0, 0.6667, 0.0701], ["C", 0.0, 0.1667, 0.0701], ["Si", 0.1667, 0.5, 0.1123], ["Si", 0.3333, 0.8333, 0.1123], ["Si", 0.1667, 1.0, 0.1123], ["Si", 0.3333, 0.3333, 0.1123], ["Si", 0.5, 0.6667, 0.1123], ["Si", 0.5, 0.1667, 0.1123], ["Si", 0.6667, 0.5, 0.1123], ["Si", 0.8333, 0.8333, 0.1123], ["Si", 0.6667, 1.0, 0.1123], ["Si", 0.8333, 0.3333, 0.1123], ["Si", 0.0, 0.6667, 0.1123], ["Si", 0.0, 0.1667, 0.1123], ["C", 0.1667, 0.6667, 0.1264], ["C", 0.3333, 0.0, 0.1264], ["C", 0.1667, 0.1667, 0.1264], ["C", 0.3333, 0.5, 0.1264], ["C", 0.5, 0.8333, 0.1264], ["C", 0.5, 0.3333, 0.1264], ["C", 0.6667, 0.6667, 0.1264], ["C", 0.8333, 0.0, 0.1264], ["C", 0.6667, 0.1667, 0.1264], ["C", 0.8333, 0.5, 0.1264], ["C", 0.0, 0.8333, 0.1264], ["C", 0.0, 0.3333, 0.1264], ["Si", 0.1667, 0.6667, 0.1685], ["Si", 0.3333, 0.0, 0.1685], ["Si", 0.1667, 0.1667, 0.1685], ["Si", 0.3333, 0.5, 0.1685], ["Si", 0.5, 0.8333, 0.1685], ["Si", 0.5, 0.3333, 0.1685], ["Si", 0.6667, 0.6667, 0.1685], ["Si", 0.8333, 0.0, 0.1685], ["Si", 0.6667, 0.1667, 0.1685], ["Si", 0.8333, 0.5, 0.1685], ["Si", 0.0, 0.8333, 0.1685], ["Si", 0.0, 0.3333, 0.1685], ["C", 1.0, 0.5, 0.1824], ["C", 0.1667, 0.8333, 0.1824], ["C", 0.0, 0.0, 0.1824], ["C", 0.1667, 0.3333, 0.1824], ["C", 0.3333, 0.6667, 0.1824], ["C", 0.3333, 0.1667, 0.1824], ["C", 0.5, 0.5, 0.1824], ["C", 0.6667, 0.8333, 0.1824], ["C", 0.5, 1.0, 0.1824], ["C", 0.6667, 0.3333, 0.1824], ["C", 0.8333, 0.6667, 0.1824], ["C", 0.8333, 0.1667, 0.1824], ["Si", 1.0, 0.5, 0.2246], ["Si", 0.1667, 0.8333, 0.2246], ["Si", 0.0, 0.0, 0.2246], ["Si", 0.1667, 0.3333, 0.2246], ["Si", 0.3333, 0.6667, 0.2246], ["Si", 0.3333, 0.1667, 0.2246], ["Si", 0.5, 0.5, 0.2246], ["Si", 0.6667, 0.8333, 0.2246], ["Si", 0.5, 1.0, 0.2246], ["Si", 0.6667, 0.3333, 0.2246], ["Si", 0.8333, 0.6667, 0.2246], ["Si", 0.8333, 0.1667, 0.2246], ["C", 0.1667, 0.6667, 0.2387], ["C", 0.3333, 0.0, 0.2387], ["C", 0.1667, 0.1667, 0.2387], ["C", 0.3333, 0.5, 0.2387], ["C", 0.5, 0.8333, 0.2387], ["C", 0.5, 0.3333, 0.2387], ["C", 0.6667, 0.6667, 0.2387], ["C", 0.8333, 0.0, 0.2387], ["C", 0.6667, 0.1667, 0.2387], ["C", 0.8333, 0.5, 0.2387], ["C", 0.0, 0.8333, 0.2387], ["C", 0.0, 0.3333, 0.2387], ["H", 0.1667, 0.6667, 0.2626], ["H", 0.3333, 0.0, 0.2626], ["H", 0.1667, 0.1667, 0.2626], ["H", 0.3333, 0.5, 0.2626], ["H", 0.5, 0.8333, 0.2626], ["H", 0.5, 0.3333, 0.2626], ["H", 0.6667, 0.6667, 0.2626], ["H", 0.8333, 0.0, 0.2626], ["H", 0.6667, 0.1667, 0.2626], ["H", 0.8333, 0.5, 0.2626], ["H", 0.0, 0.8333, 0.2626], ["H", 0.0, 0.3333, 0.2626], ["N", 0.3194, 0.6665, 0.6535], ["O", 0.7895, 0.6603, 0.8951], ["Si", 0.9647, 0.7215, 0.8916], ["Si", 0.467, 0.2926, 0.7822], ["Si", 0.8955, 0.4994, 0.9356], ["N", 0.0811, 0.6238, 0.7025], ["N", 0.29, 0.9082, 0.7382], ["N", 0.7078, 0.1247, 0.8055], ["Si", 0.4725, 0.9689, 0.8776], ["N", 0.5474, 0.3689, 0.7461], ["N", 0.1682, 0.1477, 0.8696], ["N", 0.7094, 0.6436, 0.7691], ["Si", 0.3921, 0.5751, 0.8832], ["O", 0.8068, 0.3589, 0.9119], ["Si", 0.609, 0.9459, 0.817], ["O", 0.9465, 0.9451, 0.963], ["N", 0.3324, 0.1655, 0.6492], ["Si", 0.9456, 0.4373, 0.7184], ["Si", 0.3375, 0.5351, 0.7665], ["N", 0.5879, 0.156, 0.8809], ["O", 0.5402, 0.9189, 0.8505], ["N", 0.1896, 0.3713, 0.9624], ["O", 0.5612, 0.3632, 0.9166], ["N", 0.0742, 0.8898, 0.7035], ["O", 0.5646, 0.7001, 0.8769], ["Si", 0.6393, 0.4325, 0.8393], ["N", 0.9982, 0.7237, 0.8527], ["Si", 0.4917, 0.8503, 0.6654], ["N", 0.9729, 0.4355, 0.9598], ["N", 0.2356, 0.6187, 0.7708], ["N", 0.9856, 0.126, 0.7955], ["Si", 0.0455, 0.4963, 0.7816], ["O", 0.6715, 0.3703, 0.9658], ["N", 0.9711, 0.1511, 0.9238], ["N", 0.6259, 0.8144, 0.6537], ["O", 0.4495, 0.5857, 0.797], ["N", 0.4854, 0.9943, 0.6485], ["O", 0.4635, 0.5854, 0.7423], ["Si", 0.5213, 0.3564, 0.9512], ["Si", 0.4806, 0.1508, 0.6624], ["N", 0.4345, 0.1211, 0.7822], ["Si", 0.7288, 0.7752, 0.8883], ["N", 0.485, 0.1497, 0.6995], ["N", 0.2136, 0.8639, 0.7992], ["Al", 0.0322, 0.2166, 0.8857], ["N", 0.2888, 0.9351, 0.8657], ["Si", 0.8794, 0.9499, 0.7985], ["N", 0.7017, 0.8559, 0.8078], ["Si", 0.2676, 0.9891, 0.7715], ["O", 0.2999, 0.4777, 0.6982], ["Si", 0.16, 0.2116, 0.7793], ["Si", 0.4902, 0.8494, 0.9448], ["O", 0.8442, 0.8679, 0.8612], ["Si", 0.6043, 0.5611, 0.7375], ["N", 0.7782, 0.4169, 0.8544], ["Si", 0.1674, 0.3397, 0.7162], ["O", 0.4848, 0.3282, 0.8606], ["N", 0.1653, 0.0684, 0.7585], ["Si", 0.6276, 0.666, 0.7996], ["Si", 0.1258, 0.5566, 0.8945], ["O", 0.6234, 0.2898, 0.6472], ["O", 0.4954, 0.8964, 0.9097], ["Si", 0.1995, 0.0219, 0.8869], ["N", 0.6957, 0.6118, 0.8315], ["Si", 0.8648, 0.7638, 0.8374], ["Si", 0.0169, 0.8407, 0.9454], ["Si", 0.7761, 0.2773, 0.8778], ["N", 0.1286, 0.7872, 0.6491], ["Al", 0.9954, 0.8381, 0.6657], ["N", 0.4651, 0.98, 0.9616], ["N", 0.0223, 0.4834, 0.6484], ["Si", 0.1407, 0.044, 0.7216], ["Si", 0.5738, 0.0814, 0.7791], ["N", 0.3756, 0.6758, 0.959], ["Si", 0.3569, 0.5049, 0.9464], ["N", 0.3115, 0.2763, 0.8014], ["O", 0.471, 0.874, 0.7005], ["N", 0.9452, 0.4081, 0.7535], ["N", 0.8148, 0.701, 0.6502], ["Si", 0.3091, 0.7698, 0.7927], ["Si", 0.8425, 0.0097, 0.942], ["N", 0.2068, 0.3536, 0.7537], ["O", 0.7735, 0.3791, 0.7083], ["Si", 0.2007, 0.8201, 0.8364], ["O", 0.7657, 0.883, 0.916], ["N", 0.3867, 0.1923, 0.9649], ["Si", 0.1953, 0.5191, 0.8347], ["N", 0.8825, 0.2152, 0.8618], ["N", 0.1735, 0.331, 0.6492], ["N", 0.0315, 0.0158, 0.6495], ["N", 0.0508, 0.888, 0.9079], ["N", 0.8932, 0.6615, 0.9573], ["N", 0.4853, 0.8968, 0.7884], ["Si", 0.1164, 0.7749, 0.7235], ["Al", 0.2993, 0.2938, 0.844], ["Si", 0.4594, 0.9995, 0.7202], ["N", 0.666, 0.6267, 0.7039], ["O", 0.5961, 0.3666, 0.8066], ["N", 0.9538, 0.567, 0.8023], ["N", 0.1805, 0.8988, 0.9616], ["Al", 0.9021, 0.2238, 0.8192], ["N", 0.0217, 0.6203, 0.9097], ["Si", 0.0025, 0.3259, 0.6629], ["O", 0.0625, 0.5201, 0.8586], ["Si", 0.4926, 0.2356, 0.8927], ["Si", 0.1336, 0.6469, 0.6657], ["N", 0.2636, 0.7013, 0.8285], ["Si", 0.0397, 0.3239, 0.9399], ["Si", 0.3455, 0.036, 0.9473], ["N", 0.1694, 0.1871, 0.7011], ["O", 0.2969, 0.6631, 0.8882], ["N", 0.0727, 0.4011, 0.81], ["N", 0.4913, 0.4861, 0.9648], ["Si", 0.6565, 0.6624, 0.6692], ["O", 0.0098, 0.7209, 0.7508], ["N", 0.0924, 0.3991, 0.9062], ["Si", 0.1795, 0.1644, 0.6628], ["O", 0.8334, 0.1317, 0.9661], ["O", 0.8635, 0.1901, 0.6473], ["Al", 0.8924, 0.6748, 0.7796], ["N", 0.6075, 0.1172, 0.7418], ["Si", 0.3337, 0.504, 0.6635], ["Si", 0.6167, 0.2745, 0.7252], ["N", 0.3008, 0.4668, 0.8525], ["O", 0.6553, 0.8758, 0.962], ["N", 0.3879, 0.4834, 0.9122], ["N", 0.0134, 0.3332, 0.7003], ["N", 0.3452, 0.0936, 0.911], ["N", 0.4909, 0.5214, 0.6502], ["Si", 0.9384, 0.5405, 0.8388], ["N", 0.9418, 0.8386, 0.8046]]}, "definitions": "The barrier for holes is the channel's valence edge less the insulator's, and that for electrons is the insulator's conduction edge less the channel's. By our own rule, the glass's valence edge passes over one filled level for every 20 anions, which in oxides usually puts it 0.2 to 0.7 eV under the highest, and with nitrogen can put it further. Its conduction edge passes over up to as many empty levels that are spread over fewer than ten atoms.", "run_times": ["r²SCAN and HSE06 on the channel's crystal (8 atoms): 8 s on 16 vCPUs (Intel Xeon).", "melt, quench and vibrations of the glass with PET-MAD, 6 runs (127 atoms): 2,326 to 2,972 s each on 4 vCPUs (AMD EPYC).", "r²SCAN relaxation of the glass in the DFT code, 6 runs (127 atoms): 97 to 188 s each on 16 vCPUs (AMD EPYC, Intel Xeon).", "levels of the glass in the DFT code, once with HSE06 and twice with dielectric-dependent PBE0, 6 runs (127 atoms): 137 to 743 s each on 16 vCPUs (AMD EPYC, Intel Xeon).", "melt and quench of the insulator on the channel with PET-MAD, 10 runs (299 atoms): 619 to 1,753 s each on 16 vCPUs (AMD EPYC, Intel Xeon).", "r²SCAN relaxation of the stack in the DFT code, 10 runs (395 atoms): 147 to 484 s each on 16 vCPUs (Intel Xeon)."]}